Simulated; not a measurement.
{"formula": "Tl3SbCl6", "space_group": "P2_1/c", "property": "relaxed structure and formation energy", "method": {"name": "r²SCAN+rVV10", "program": "our DFT code"}, "notes": ["The values with spin–orbit coupling rest on a further run, with no atom moved. All the others leave it out. In our tests on six compounds, our DFT code and VASP differed by 0.01 eV per atom on average in the coupling's effect on the formation energy.", "The hull is built from a list of measured and predicted phases of these elements, in the same method. Most of those were relaxed by a learned potential and then loosely by DFT, which in a few left the potential's cell as it was.", "Without spin–orbit coupling, which lowers free atoms of Tl, Pb, Bi and Po, the cohesive energy is too high.", "A label such as Tl1 counts that element's sites, in the structure's order.", "The formation energy is relative to hcp Tl, rhombohedral Sb and Cl₂ molecules.", "Without spin–orbit coupling, the gap in r²SCAN+rVV10 of a halide of Tl or Pb is typically about 10% too narrow.", "With spin–orbit coupling a gap in r²SCAN+rVV10 is usually too narrow, so it needn't be nearer the real one than the gap without."], "values": {"formation_energy_eV_per_atom": -1.161, "energy_above_hull_meV_per_atom": 27, "cohesive_energy_eV_per_atom": 2.93, "band_gap_eV": 2.45, "gap_is_direct": false, "least_direct_gap_eV": 2.47, "density_g_per_cm3": 5.17, "volume_Å3_per_atom": 30.41, "magnetic_order": "none", "formation_energy_with_spin_orbit_eV_per_atom": -1.102, "band_gap_with_spin_orbit_eV": 2.18, "least_direct_gap_with_spin_orbit_eV": 2.18, "dimensions_of_bonding": 3, "is_polar": false, "nearest_neighbours_Å": {"Sb–Cl": 2.65, "Tl–Cl": 3.09}, "neighbours": {"Tl1": "6 Cl (2 at 3.09, 2 at 3.13 and 2 at 3.14 Å) [TlCl₆ octahedron, angles 79 to 101°]", "Tl2": "7 Cl at 3.10 to 3.46 Å [1 more Cl at 3.92 Å]", "Sb": "6 Cl (2 at 2.65 and 4 at 2.66 Å) [SbCl₆ octahedron]", "Cl1": "1 Sb at 2.66 Å and 4 Tl at 3.13 to 3.46 Å", "Cl2": "1 Sb at 2.66 Å and 3 Tl (1 at 3.14, 1 at 3.23 and 1 at 3.34 Å)", "Cl3": "1 Sb at 2.65 Å and 3 Tl (1 at 3.09, 1 at 3.10 and 1 at 3.19 Å)"}, "lowest_mixture_of_other_formulas": [{"formula": "Tl2SbCl5", "space_group": "P2_1/c", "share_of_atoms": 0.8, "formation_energy_eV_per_atom": -1.181, "structure_is_by_analogy": true}, {"formula": "TlCl", "space_group": "Pm-3m", "share_of_atoms": 0.2, "formation_energy_eV_per_atom": -1.214, "structure_is_from": "the Materials Project"}], "energy_above_that_mixture_meV_per_atom": 27}, "structure": {"cell": {"a": 6.98, "b": 8.286, "c": 12.166, "beta": 120.19}, "sites": [["Tl", "2a", 0, 0, 0], ["Tl", "4e", 0.1978, 0.0919, 0.7486], ["Sb", "2d", 0.5, 0, 0.5], ["Cl", "4e", 0.1345, 0.1567, 0.455], ["Cl", "4e", 0.2869, 0.7196, 0.4276], ["Cl", "4e", 0.41, 0.0617, 0.2646]], "relaxed_in": "r²SCAN+rVV10", "before_relaxation": {"source": "a calculated one from the Open Quantum Materials Database", "space_group": "P2_1/c", "cell": {"a": 7.435, "b": 8.163, "c": 12.999, "beta": 123.12}, "sites": [["Tl", "2a", 0, 0, 0], ["Tl", "4e", 0.214, 0.0733, 0.7429], ["Sb", "2d", 0.5, 0, 0.5], ["Cl", "4e", 0.1538, 0.1698, 0.4505], ["Cl", "4e", 0.2668, 0.7235, 0.4269], ["Cl", "4e", 0.3985, 0.0553, 0.2714]]}}, "notes_on_the_results": {"notes": ["DFT reaches this structure both by itself and after a learned potential has taken the relaxation's first steps. No distortion of lower symmetry was looked for, except any that an order of spins or orbitals brings, so the crystal may be unstable against one.", "Through its 6 Cl, Tl1 shares faces with 2 Tl, edges with 2 Tl, and corners with 4 Tl (Tl–Cl–Tl 105 to 124°) and 6 Sb. Through its 7 Cl, Tl2 shares a face with 1 Tl, edges with 4 Tl and 3 Sb, and corners with 6 Tl and 1 Sb. Through its 6 Cl, Sb shares edges with 6 Tl, and corners with 8 Tl.", "Another structure of this formula, one built by analogy with a form of Tl₃BiCl₆, in space group P4_2/m, lies 23 meV per atom below the crystal. That structure has a formation energy of −1.183 eV per atom and 28.4 Å³ per atom, and is listed with 20 atoms in its primitive cell. On its own mesh of k-points, that structure's gap is 2.5 eV in r²SCAN+rVV10.", "No moments survive from a start with parallel spins.", "The band gap is indirect, from Γ to a point near k = (0.49, 0.46, 0.02). The least direct gap lies at Γ. Here k is in the reciprocal axes of the conventional cell."], "on_the_method": {"known_error": "On compounds with a large volume per atom in our tests, it missed measured formation enthalpies by 0.06 eV per atom and volumes by 1.7% on average. Its competing phases and elements may have used any of our builds. Put on one zero, their energies agreed within 0.13 meV per atom in nine of ten, but about one magnetic run in fifty ended in another state."}}, "run_times": {"relaxation_and_ground_state": ["The learned potential PET-MAD, first guess at the structure, which DFT may not use (20 atoms): 19 s on 4 vCPUs (AMD EPYC).", "Our DFT code, r²SCAN+rVV10 single point, 2 runs (20 atoms, spin-polarised): 14 s (24 k-points) and 16 s (18 k-points) on 16 vCPUs (Intel Xeon).", "Our DFT code, r²SCAN+rVV10 single point (20 atoms, 12 k-points): 22 s on 4 vCPUs (Intel Xeon).", "Our DFT code, r²SCAN+rVV10 relaxation, 4 runs (20 atoms): from 7 s (12 k-points, 2 steps) to 36 s (24 k-points, 7 steps) on 16 vCPUs, summing to 74 s.", "Our DFT code, r²SCAN+rVV10 single point with band energies, 4 runs (20 atoms, 24 k-points): from 7 s (bands at 10 k-points) to 39 s (bands at 68 k-points) on 16 vCPUs (Intel Xeon), summing to 70 s.", "Our DFT code, r²SCAN+rVV10+SOC single point with band energies, 2 runs (20 atoms, 12 k-points): 18 s (bands at 11 k-points) and 27 s (with a search for the band edges over many further k-points) on 16 vCPUs (Intel Xeon).", "Together these used 61 vCPU-minutes."]}}